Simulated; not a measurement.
{"formula": "Nb4Mo11B20", "space_group": "Immm", "property": "relaxed structure and formation energy", "method": {"name": "r²SCAN", "program": "dft", "known_error": "On alloys and other crystals with few anions or none in our tests, it missed measured formation enthalpies by 0.05 eV per atom and volumes by 1.5% on average. Its competing phases and elements may have used any of our builds. Put on one zero, their energies agreed within 0.13 meV per atom in nine of ten, but about one magnetic run in fifty ended in another state."}, "notes": ["A learned potential took the relaxation's first steps, and DFT finished it. No distortion of lower symmetry was looked for, except any that an order of spins or orbitals brings, so the crystal may be unstable against one.", "The hull is built from a list of measured and predicted phases of these elements, in the same method. Most of those were relaxed by a learned potential and then loosely by DFT, which in a few left the potential's cell as it was.", "In our tests the cohesive energies of 22 transition metals missed by 0.4 eV per atom on average, and a compound carries its elements' errors in proportion.", "The states at the Fermi level are averaged over about 0.1 eV.", "A label such as Nb1 counts that element's sites, in the structure's order.", "The formation energy is relative to bcc Nb, bcc Mo and α-rhombohedral B.", "Our list of phases has no other structure of this formula, so none was compared.", "The relaxed crystal is itself among the listed phases, one from the Materials Project."], "values": {"formation_energy_eV_per_atom": -0.581, "energy_above_hull_meV_per_atom": 22, "cohesive_energy_eV_per_atom": 6.62, "band_gap_eV": 0.0, "states_at_fermi_level_per_eV_per_atom": 0.37, "unenhanced_sommerfeld_coefficient_mJ_per_K2_per_mol_of_atoms": 0.86, "density_g_per_cm3": 7.97, "volume_Å3_per_atom": 9.78, "magnetic_order": "none", "dimensions_of_bonding": 3, "is_polar": false, "nearest_neighbours_Å": {"B–B": 1.79, "Mo–B": 2.29, "Nb–B": 2.4}, "neighbours": {"Nb1 and Nb2": "12 B at 2.40 to 2.47 Å, 4 Mo at 3.01 to 3.02 Å and 4 Nb at 3.09 to 3.19 Å", "Mo1": "12 B (8 at 2.39 and 4 at 2.45 Å) and 8 Mo (4 at 2.97, 2 at 3.09 and 2 at 3.19 Å)", "Mo2": "7 B (2 at 2.29, 4 at 2.32 and 1 at 2.51 Å) and 10 Mo at 2.86 to 3.19 Å", "Mo3, Mo4, Mo5 and Mo6": "7 B at 2.30 to 2.50 Å, 8 Mo at 2.85 to 3.19 Å and 2 Nb at 3.01 to 3.02 Å", "B1, B2, B3 and B4": "3 B at 1.82 to 1.84 Å, 2 Mo at 2.30 to 2.31 Å and 4 Nb at 2.40 Å", "B5": "3 B (1 at 1.79 and 2 at 1.82 Å) and 6 Mo (2 at 2.29 and 4 at 2.39 Å)", "B6, B7, B8 and B9": "2 B at 1.82 Å (116 to 117° apart), 5 Mo at 2.33 to 2.51 Å and 2 Nb at 2.46 to 2.47 Å", "B10": "2 B at 1.82 Å (116° apart) and 7 Mo (4 at 2.32, 2 at 2.45 and 1 at 2.48 Å)"}, "lowest_mixture_of_other_formulas": [{"formula": "MoB", "space_group": "I4_1/amd", "share_of_atoms": 0.543, "formation_energy_eV_per_atom": -0.525, "structure_is_from": "the Materials Project"}, {"formula": "Nb5B12", "space_group": "R-3m", "share_of_atoms": 0.243, "formation_energy_eV_per_atom": -0.719, "structure_is_from": "our own calculations"}, {"formula": "NbMoB3", "space_group": "Cmcm", "share_of_atoms": 0.214, "formation_energy_eV_per_atom": -0.67, "structure_is_from": "Alexandria"}], "energy_above_that_mixture_meV_per_atom": 22}, "structure": {"cell": {"a": 3.089, "b": 3.188, "c": 69.53}, "sites": [["Nb", "4i", 0, 0, 0.1999], ["Nb", "4i", 0, 0, 0.4003], ["Mo", "2a", 0, 0, 0], ["Mo", "4j", 0.5, 0, 0.0365], ["Mo", "4j", 0.5, 0, 0.1627], ["Mo", "4j", 0.5, 0, 0.2371], ["Mo", "4j", 0.5, 0, 0.3631], ["Mo", "4j", 0.5, 0, 0.4375], ["B", "4i", 0, 0, 0.0864], ["B", "4i", 0, 0, 0.1129], ["B", "4i", 0, 0, 0.2869], ["B", "4i", 0, 0, 0.3134], ["B", "4i", 0, 0, 0.4871], ["B", "4j", 0.5, 0, 0.0726], ["B", "4j", 0.5, 0, 0.1266], ["B", "4j", 0.5, 0, 0.2731], ["B", "4j", 0.5, 0, 0.3271], ["B", "4j", 0.5, 0, 0.4732]], "relaxed_in": "r²SCAN", "before_relaxation": {"source": "a calculated one from the Materials Project", "space_group": "Immm", "cell": {"a": 3.104, "b": 3.207, "c": 69.986}, "sites": [["Nb", "4i", 0, 0, 0.2], ["Nb", "4i", 0, 0, 0.4], ["Mo", "2a", 0, 0, 0], ["Mo", "4j", 0.5, 0, 0.0365], ["Mo", "4j", 0.5, 0, 0.1629], ["Mo", "4j", 0.5, 0, 0.2371], ["Mo", "4j", 0.5, 0, 0.3629], ["Mo", "4j", 0.5, 0, 0.4372], ["B", "4i", 0, 0, 0.0867], ["B", "4i", 0, 0, 0.1132], ["B", "4i", 0, 0, 0.2868], ["B", "4i", 0, 0, 0.3132], ["B", "4i", 0, 0, 0.4871], ["B", "4j", 0.5, 0, 0.0729], ["B", "4j", 0.5, 0, 0.127], ["B", "4j", 0.5, 0, 0.273], ["B", "4j", 0.5, 0, 0.327], ["B", "4j", 0.5, 0, 0.473]]}}, "notes_on_the_results": {"notes": ["No lower state came from starting with parallel or opposed spins."]}, "run_times": {"relaxation_and_ground_state": ["The learned potential PET-MAD, first guess at the structure, which DFT may not use (35 atoms): 15 s on 4 vCPUs (AMD EPYC).", "r²SCAN single point, 16 runs: from 15 s (35 atoms, 169 k-points, spin-polarised, light settings) to 5.5 min (70 atoms, 120 k-points, spin-polarised, light settings) on 16 vCPUs, summing to 13 min.", "r²SCAN relaxation, 2 runs (35 atoms): 35 s (289 k-points, 4 steps) and 45 s (169 k-points, 5 steps) on 16 vCPUs (Intel Xeon).", "r²SCAN single point with band energies (35 atoms, 169 k-points, bands at 195 k-points): 31 s on 16 vCPUs (AMD EPYC).", "Together these used 4.0 vCPU-hours."]}}